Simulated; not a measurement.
{"formula": "BaScF5", "space_group": "Immm", "property": "Bader charges", "method": {"name": "r²SCAN, with Bader's analysis of the density", "program": "our DFT code", "known_error": "In our tests on over 100 crystals, our DFT code's and VASP's mean charges of an element differed by 0.01 e in the median, and by about 0.3 e at most, in perchlorates, where our DFT code's match a calculation with all the electrons."}, "notes": ["A Bader charge is not an oxidation state: in a salt it's usually smaller, and in an alloy it also counts how the atoms share the space.", "Our own script averages the atoms' charges, and gives any maximum of the density on a bond between two like atoms of a non-metal or metalloid to those atoms.", "The remaining notes are on the crystal's structure and ground state.", "The gap of a halide in r²SCAN is typically 25 to 35% too narrow, by our tests."], "caution": "The crystal's structure or ground state is in some doubt; see the notes after the results.", "values": {"mean_charges_e": {"Ba": 1.76, "Sc": 2.26, "F": -0.8}, "mean_basin_volumes_Å3": {"Ba": 26.1, "Sc": 8.2, "F": 17.8}}, "structure": {"cell": {"a": 4.168, "b": 7.228, "c": 9.025}, "sites": [["Ba", "2a", 0, 0, 0], ["Sc", "2c", 0.5, 0.5, 0], ["F", "2d", 0.5, 0, 0.5], ["F", "4h", 0, 0.2807, 0.5], ["F", "4i", 0, 0, 0.2812]], "relaxed_in": "r²SCAN", "starting_structure": "a calculated one from the Alexandria database"}, "ground_state": {"method": "r²SCAN", "program": "our DFT code", "energy_above_hull_meV_per_atom": 84, "magnetic_order": "none"}, "notes_on_the_results": {"notes": ["The basins leave out 9% of the cell, where the density is under 0.001 electrons per bohr³.", "The remaining notes are on the crystal's structure and ground state.", "Another structure of this formula, one built by analogy with a form of BaYF₅, in space group C2/c, lies 52 meV per atom below the crystal."]}, "run_times": {"this_property": ["Our DFT code, r²SCAN single point with Bader charges (7 atoms, 288 k-points): 9 s on 4 vCPUs (AMD EPYC)."]}}